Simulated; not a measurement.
{"formula": "NbS2Cl2", "space_group": "C2/m", "property": "large polarons", "method": {"name": "r²SCAN+rVV10, by Fröhlich's model and Feynman's solution of it, from the band masses, the Born charges and the vibrations at Γ, with the response to a field in r²SCAN", "program": "dft", "known_error": "In our tests on six simple semiconductors and halides, the electrons' coupling lay within 20% of the value that follows from measurements in five (listed by Devreese, arXiv:cond-mat/0004497) and was half of it in CuCl (whose measured phonon we took from memory), and holes, edges of d or f bands and compounds of Pb, Bi or Po weren't tested."}, "notes": ["Masses are in electron masses, at the polar phonons' energy from each band edge, and α is the Fröhlich coupling. The model leaves out short-range forces, which can trap a carrier whatever its α.", "Here k is in the reciprocal vectors of the cell that is given.", "The remaining notes are on the crystal's structure and ground state.", "The gap in r²SCAN+rVV10 is typically 20 to 30% too narrow, by our tests."], "caution": "Some of these results are doubtful; see the notes after them.", "structure": {"cell": {"a": 6.258, "b": 11.107, "c": 6.666, "beta": 110.84}, "sites": [["Nb", "4g", 0, 0.129, 0], ["S", "4i", 0.1513, 0, 0.326], ["S", "4i", 0.3448, 0, 0.1413], ["Cl", "8j", 0.2235, 0.2075, 0.769]], "relaxed_in": "r²SCAN+rVV10", "starting_structure": "a measured one from the Crystallography Open Database"}, "values": {"electron_frohlich_coupling": 1.09, "electron_polaron_binding_meV": 37, "electron_polaron_mass_m_e": 2.7, "hole_frohlich_coupling": 1.31, "hole_polaron_binding_meV": 45, "hole_polaron_mass_m_e": 3.2, "mean_longitudinal_polar_phonon_meV": 34}, "ground_state": {"method": "r²SCAN+rVV10", "program": "dft", "energy_above_hull_meV_per_atom": 0, "magnetic_order": "none"}, "notes_on_the_results": {"notes": ["ε∞ is 5.14 and ε₀ is 6.35, and 1/ε∞ − 1/ε₀, as a mean over directions, is 0.0353. The longitudinal polar modes that screen most lie between 26 and 44 meV.", "Electrons, at the zone-boundary point k = (0, 1, 0.5): the conductivity mass is 2.1, and α uses ⟨√m⟩² = 2.4. Summed over the polar modes, α is 1.09, and with a mean phonon of 33 meV the length √(ħ/2mω) is 6.9 Å. The polaron is bound by 36.9 meV, and its mass is 2.7. With the band's anisotropy, the coupling is taken to add to the polaron's mass as α = 1.33 would in a round band. By direction and band, the masses run from about 1.2 to 6.4 or more, so one mass stands for them only roughly.", "Holes, at the zone-boundary point k = (0, 1, 0.5): the conductivity mass is 2.3, and α uses ⟨√m⟩² = 3.1. Summed over the polar modes, α is 1.31, and with a mean phonon of 34 meV the length √(ħ/2mω) is 6.0 Å. The polaron is bound by 44.9 meV, and its mass is 3.2. With the band's anisotropy, the coupling is taken to add to the polaron's mass as α = 1.82 would in a round band. By direction and band, the masses run from about 0.86 to 8.3 or more, so one mass stands for them only roughly. So heavy a carrier, with so short a length, may really be a small polaron, which this model doesn't describe."]}, "run_times": {"this_property": ["r²SCAN+rVV10 finite-difference Γ-point phonons with their ground state (10 atoms, 80 k-points): 3.8 min on 4 vCPUs (Intel Xeon Platinum 8259CL).", "r²SCAN DFPT permittivity and Born charges with their ground state (10 atoms, 80 k-points, further k-points of its own for the field's response): 7 s on 16 vCPUs (AMD EPYC).", "r²SCAN+rVV10 single point with band energies (10 atoms, 45 k-points, bands at 105 k-points): 9 s on 16 vCPUs (AMD EPYC).", "Together these used 20 vCPU-minutes."]}}